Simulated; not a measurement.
{"material": "amorphous SrTiO₃ on AlGaAs₂", "family": "amorphous insulators on silicon, germanium and other cubic channels", "design": {"channel": "AlGaAs2", "host": "Sr", "guest": "Ti", "share": 0.5, "nitrogen": 0}, "what": "one cell of amorphous SrTiO₃", "formula": "Sr21Ti21O63", "method": "Quenched from the melt with the learned potential PET-MAD, which also gave the vibrations, and relaxed with its cell in r²SCAN (our DFT code). The gap with vibrations is from one snapshot, so its difference from the gap at rest is noisy. A gap is at Γ. It passes over one filled level for every 20 anions, and up to as many empty ones that are spread over fewer than ten atoms. The optical permittivity is from r²SCAN in VASP.", "check_against_measurements": {"summary": "This method failed its check, against internal photoemission from one group on 12 channels and photoemission from seven groups on silicon. Between channels, a change in the insulator's conduction edge over the channel's valence edge was 0.68 eV off (root mean square), where 0.5 was allowed and predicting no change gives 0.70. A change of insulator was 0.69 eV off for electrons, against 0.64, and 0.87 for holes, against 0.92. Without silica, both were about twice as far off as predicting no change. Against internal photoemission, the conduction edges of insulators other than silica lay 0.5 eV too low on silicon, on average, and 0.5 eV too high on germanium. Barriers for holes were 0.7 eV too high on average, and Al₂O₃'s and HfO₂'s on silicon 0.9 to 2.3 eV too high. Nine of the alloy channels weren't compared, SiGe among them. The channel's gap, which the barrier for electrons subtracts, is unchecked, as are the density, the permittivity and the bonds.", "properties": {}}, "caveats": ["By our own rule, a cell is partly crystallised if its cations' strongest Bragg peak is over half a perfect crystal's. Glassy ones have 0.15 to 0.4 of it, and some lie between.", "The hybrid's gaps of these glasses can miss those of real films by about 2 eV either way. Silica's is 9.9 eV against a measured 8.9 (Afanas'ev and Stesmans, 2000)."], "quench_ps": 13.8, "partly_crystallised": false, "density_g_cm3": 3.707, "optical_permittivity_zz": 3.38, "gap_ev": {"r2scan": 3.659, "hse06": 4.868, "dielectric_dependent_pbe0": 6.068, "dielectric_dependent_pbe0_with_vibrations": 5.821}, "cations": {"Sr": {"anions_around": 6.143, "median_bond_angstrom": 2.524}, "Ti": {"anions_around": 4.857, "median_bond_angstrom": 1.867}}, "largest_force_left_ev_angstrom": 0.039, "structure_from_learned_potential": {"lattice_angstrom": [[11.997, 0.0, 0.0], [0.0, 11.997, 0.0], [0.0, 0.0, 11.997]], "sites_fractional": [["Sr", 0.4591, 0.2583, 0.0489], ["O", 0.2009, 0.2261, 0.4987], ["Sr", 0.9341, 0.0504, 0.1757], ["Ti", 0.6674, 0.5245, 0.9979], ["Sr", 0.7381, 0.8616, 0.6191], ["Ti", 0.1429, 0.096, 0.4204], ["O", 0.8364, 0.3366, 0.7935], ["Ti", 0.4837, 0.3871, 0.5547], ["Ti", 0.907, 0.6426, 0.528], ["O", 0.7876, 0.1562, 0.2504], ["Ti", 0.1663, 0.4494, 0.9445], ["O", 0.2264, 0.7591, 0.7074], ["O", 0.4046, 0.3115, 0.426], ["O", 0.9744, 0.7808, 0.9192], ["O", 0.2282, 0.4286, 0.3228], ["O", 0.7749, 0.0363, 0.4558], ["O", 0.3223, 0.4015, 0.6015], ["Sr", 0.613, 0.0361, 0.2467], ["O", 0.7939, 0.7281, 0.45], ["O", 0.611, 0.6562, 0.0416], ["Ti", 0.7121, 0.1066, 0.9759], ["Sr", 0.5247, 0.7521, 0.2352], ["O", 0.1767, 0.0453, 0.8688], ["Sr", 0.8226, 0.5361, 0.2202], ["Sr", 0.9004, 0.6176, 0.8326], ["O", 0.2999, 0.7884, 0.9338], ["Ti", 0.2715, 0.5211, 0.1801], ["O", 0.5164, 0.4409, 0.6987], ["O", 0.7984, 0.2194, 0.5981], ["O", 0.3063, 0.481, 0.8442], ["O", 0.5697, 0.2375, 0.2143], ["O", 0.707, 0.8548, 0.2302], ["Ti", 0.3475, 0.7971, 0.789], ["O", 0.8206, 0.5468, 0.0108], ["Sr", 0.1223, 0.7451, 0.0476], ["O", 0.9246, 0.9122, 0.3476], ["Ti", 0.0953, 0.5242, 0.3605], ["Ti", 0.4134, 0.153, 0.4601], ["Sr", 0.1071, 0.8092, 0.3378], ["O", 0.6649, 0.4305, 0.1184], ["O", 0.9168, 0.9578, 0.6183], ["O", 0.0804, 0.4146, 0.0609], ["Sr", 0.2486, 0.2117, 0.7112], ["Sr", 0.1931, 0.5597, 0.6831], ["O", 0.1999, 0.9, 0.1768], ["Sr", 0.4123, 0.6209, 0.9809], ["O", 0.3973, 0.137, 0.6026], ["O", 0.4676, 0.693, 0.7899], ["Sr", 0.7853, 0.7961, 0.0145], ["O", 0.0317, 0.6499, 0.4393], ["O", 0.4129, 0.2577, 0.8345], ["O", 0.864, 0.5024, 0.5425], ["O", 0.6673, 0.6518, 0.6221], ["Ti", 0.0872, 0.1585, 0.9051], ["Ti", 0.9281, 0.008, 0.4811], ["O", 0.5428, 0.5039, 0.4809], ["O", 0.0729, 0.5097, 0.8465], ["O", 0.1219, 0.0988, 0.2748], ["Ti", 0.713, 0.2761, 0.1998], ["Ti", 0.6305, 0.6452, 0.4586], ["Ti", 0.8212, 0.8036, 0.3081], ["O", 0.6892, 0.5504, 0.832], ["O", 0.3969, 0.9366, 0.7868], ["O", 0.704, 0.7839, 0.8104], ["Ti", 0.2476, 0.3659, 0.47], ["Sr", 0.8934, 0.3203, 0.4359], ["O", 0.7542, 0.2375, 0.0418], ["O", 0.5491, 0.7597, 0.4413], ["O", 0.1286, 0.4572, 0.5069], ["O", 0.5905, 0.2806, 0.5584], ["O", 0.9875, 0.1586, 0.786], ["Sr", 0.3437, 0.9807, 0.9783], ["O", 0.9892, 0.4439, 0.3038], ["Sr", 0.5306, 0.4399, 0.2812], ["Sr", 0.9082, 0.3558, 0.9802], ["O", 0.4278, 0.9398, 0.2027], ["Sr", 0.7176, 0.4295, 0.6605], ["O", 0.2269, 0.5727, 0.0379], ["Sr", 0.1652, 0.2671, 0.1673], ["O", 0.3095, 0.0641, 0.381], ["O", 0.1561, 0.6203, 0.2528], ["O", 0.1029, 0.9626, 0.4745], ["Ti", 0.296, 0.0097, 0.2252], ["O", 0.3237, 0.3892, 0.1251], ["O", 0.7386, 0.1215, 0.8236], ["Ti", 0.6747, 0.1304, 0.5279], ["O", 0.1672, 0.2894, 0.8914], ["O", 0.3985, 0.594, 0.2003], ["O", 0.5619, 0.0851, 0.983], ["O", 0.6564, 0.6116, 0.3124], ["Ti", 0.4368, 0.4052, 0.823], ["O", 0.6408, 0.037, 0.6299], ["O", 0.9413, 0.7077, 0.6559], ["Sr", 0.5216, 0.0932, 0.7705], ["O", 0.7864, 0.9958, 0.0402], ["O", 0.7456, 0.3714, 0.3133], ["Sr", 0.0537, 0.8737, 0.7509], ["O", 0.0217, 0.1694, 0.0387], ["O", 0.3077, 0.1212, 0.1236], ["O", 0.9033, 0.7327, 0.2083], ["Ti", 0.621, 0.6701, 0.767], ["O", 0.5207, 0.4445, 0.942], ["O", 0.5514, 0.1035, 0.426], ["Ti", 0.8448, 0.1988, 0.7438], ["O", 0.9938, 0.1444, 0.4577]]}, "structure_after_r2scan": {"lattice_angstrom": [[11.774, -0.245, -0.342], [-0.245, 12.019, 0.027], [-0.342, 0.027, 12.212]], "sites_fractional": [["Sr", 0.4587, 0.2736, 0.0315], ["O", 0.1851, 0.24, 0.4866], ["Sr", 0.9154, 0.0619, 0.1731], ["Ti", 0.6823, 0.5146, 0.9889], ["Sr", 0.7202, 0.8574, 0.6199], ["Ti", 0.1251, 0.0992, 0.4153], ["O", 0.8639, 0.3309, 0.7952], ["Ti", 0.4861, 0.3931, 0.5578], ["Ti", 0.9122, 0.6311, 0.5243], ["O", 0.7931, 0.1773, 0.2638], ["Ti", 0.1784, 0.4465, 0.9418], ["O", 0.231, 0.7629, 0.7302], ["O", 0.4009, 0.3168, 0.4276], ["O", 0.9856, 0.7848, 0.9195], ["O", 0.2259, 0.4296, 0.3151], ["O", 0.7586, 0.0373, 0.4642], ["O", 0.3269, 0.4035, 0.6009], ["Sr", 0.6207, 0.0448, 0.2749], ["O", 0.7988, 0.731, 0.4723], ["O", 0.638, 0.6477, 0.0241], ["Ti", 0.7081, 0.1107, 0.9722], ["Sr", 0.4924, 0.7661, 0.277], ["O", 0.1825, 0.0301, 0.8893], ["Sr", 0.8207, 0.539, 0.2202], ["Sr", 0.9102, 0.6177, 0.8382], ["O", 0.3353, 0.792, 0.9488], ["Ti", 0.266, 0.5214, 0.171], ["O", 0.5271, 0.4651, 0.692], ["O", 0.7985, 0.2206, 0.6054], ["O", 0.3031, 0.4871, 0.8371], ["O", 0.5633, 0.2299, 0.2043], ["O", 0.6725, 0.8582, 0.2426], ["Ti", 0.3654, 0.7968, 0.8027], ["O", 0.8378, 0.5305, 0.0165], ["Sr", 0.1496, 0.7566, 0.0385], ["O", 0.8898, 0.9071, 0.3495], ["Ti", 0.0916, 0.523, 0.3451], ["Ti", 0.4003, 0.1597, 0.4648], ["Sr", 0.0673, 0.8087, 0.3167], ["O", 0.6558, 0.4225, 0.1091], ["O", 0.9148, 0.9336, 0.6127], ["O", 0.1076, 0.4137, 0.0676], ["Sr", 0.2291, 0.2328, 0.7005], ["Sr", 0.1763, 0.5727, 0.6833], ["O", 0.1917, 0.8998, 0.1864], ["Sr", 0.4322, 0.6194, 0.9912], ["O", 0.3664, 0.1347, 0.5996], ["O", 0.4796, 0.6881, 0.7945], ["Sr", 0.7924, 0.7976, 0.0083], ["O", 0.011, 0.6403, 0.412], ["O", 0.4085, 0.2747, 0.8116], ["O", 0.8486, 0.4953, 0.521], ["O", 0.6797, 0.6365, 0.6283], ["Ti", 0.1007, 0.1489, 0.9105], ["Ti", 0.9187, 0.9923, 0.4797], ["O", 0.5536, 0.4998, 0.4723], ["O", 0.0698, 0.4939, 0.8513], ["O", 0.0932, 0.1114, 0.2742], ["Ti", 0.7053, 0.2834, 0.1955], ["Ti", 0.6442, 0.6405, 0.47], ["Ti", 0.7825, 0.7856, 0.3088], ["O", 0.7087, 0.534, 0.8308], ["O", 0.4128, 0.9374, 0.7938], ["O", 0.7207, 0.7654, 0.8071], ["Ti", 0.2462, 0.376, 0.463], ["Sr", 0.8796, 0.3061, 0.4205], ["O", 0.7618, 0.2338, 0.0488], ["O", 0.5575, 0.7526, 0.4693], ["O", 0.1391, 0.4772, 0.4953], ["O", 0.5777, 0.2768, 0.5819], ["O", 0.0121, 0.1507, 0.7757], ["Sr", 0.3735, 0.9875, 0.9846], ["O", 0.9831, 0.4311, 0.2932], ["Sr", 0.5185, 0.4339, 0.277], ["Sr", 0.9245, 0.3516, 0.9875], ["O", 0.428, 0.9481, 0.2141], ["Sr", 0.7322, 0.4194, 0.6628], ["O", 0.2381, 0.5774, 0.0284], ["Sr", 0.1776, 0.2627, 0.1703], ["O", 0.2954, 0.0766, 0.3736], ["O", 0.1484, 0.6182, 0.2374], ["O", 0.0891, 0.9583, 0.4572], ["Ti", 0.2943, 0.0115, 0.2262], ["O", 0.3412, 0.3958, 0.1317], ["O", 0.7585, 0.122, 0.8307], ["Ti", 0.6702, 0.1276, 0.541], ["O", 0.184, 0.2826, 0.9033], ["O", 0.396, 0.6007, 0.2048], ["O", 0.5534, 0.1062, 0.9605], ["O", 0.6742, 0.6426, 0.3186], ["Ti", 0.4346, 0.4213, 0.8042], ["O", 0.6369, 0.034, 0.6413], ["O", 0.9834, 0.6614, 0.6554], ["Sr", 0.509, 0.1106, 0.7557], ["O", 0.7631, 0.9931, 0.043], ["O", 0.7247, 0.3811, 0.3094], ["Sr", 0.0632, 0.88, 0.758], ["O", 0.0212, 0.1633, 0.0303], ["O", 0.3033, 0.1174, 0.1216], ["O", 0.8719, 0.741, 0.2049], ["Ti", 0.63, 0.65, 0.7675], ["O", 0.523, 0.4495, 0.927], ["O", 0.5391, 0.1099, 0.4382], ["Ti", 0.8624, 0.1952, 0.7462], ["O", 0.9825, 0.1353, 0.4681]]}, "run_times": ["r²SCAN and HSE06 on the channel's crystal in our DFT code (8 atoms): 41 s on 16 vCPUs (AMD EPYC).", "melt, quench and vibrations of the glass with PET-MAD, 6 runs (105 atoms): 3,037 to 3,179 s each on 4 vCPUs (AMD EPYC).", "r²SCAN relaxation of the glass in our DFT code, 6 runs (105 atoms): 158 to 1,038 s each on 16 vCPUs (AMD EPYC, Intel Xeon).", "levels of the glass in our DFT code, once with HSE06 and twice with dielectric-dependent PBE0, 6 runs (105 atoms): 430 to 1,844 s each on 16 vCPUs (AMD EPYC, Intel Xeon).", "melt and quench of the insulator on the channel with PET-MAD, 10 runs (230 atoms): 1,065 to 1,480 s each on 16 vCPUs (AMD EPYC).", "r²SCAN relaxation of the stack in our DFT code, 10 runs (230 atoms): 294 to 500 s each on 16 vCPUs (AMD EPYC, Intel Xeon)."]}